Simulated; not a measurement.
{"material": "amorphous SiO₂/largely crystalline HfO₂ with an oxide layer of 50% In and 50% Sc", "family": "dipole layers between amorphous silica and largely crystalline hafnia", "design": {"dopant": "In", "codopant": "Sc", "share": 50}, "added_cations_1e14_per_cm2": {"In": 3.63, "Sc": 3.63}, "method": "Learned potentials made this structure. NEP89 quenched the two films, and PET-MAD relaxed them, and then, with every mass set to 25 u, melted the middle of the stack at 5000 K, held it at 3200 K for 4.5 ps, cooled it to 1400 K in 9 ps and then to 100 K, and relaxed it. r²SCAN at 500 eV (PAW, Γ point, dipole correction) then relaxed it for up to 12 steps, towards 0.12 eV/Å. Atoms tagged 0 stayed where the potentials put them, and those tagged 2 moved as one body. The undoped stacks' and crystalline oxides' values were calculated beforehand in the DFT code, with the same PAW files. A threshold shift is the vacuum step of a blank, which is the same stack with a layer of HfO₂, less this stack's.", "check_against_measurements": "This method missed its check: for six elements, differences between mean shifts were 0.32 V off, where 0.25 was allowed and predicting no change gives 0.44. That supports a large change's direction, and not its size. The other quantities are unchecked. No measured shift was compared for In. Measured with Sc alone, in other stacks: −0.05 V for a whole film of its oxide, with fixed charge taken out (Adachi et al., ECS Transactions 11(4), 157, 2007).", "limits": "There is no silicon channel, gate metal or fixed charge, and the layer was put at the interface by hand. The potentials have no explicit long-range electrostatics. PET-MAD's energies favour large dipoles more than r²SCAN's do, so it probably exaggerates differences between layers. The slab's free faces can set its gap. The melt's height is fixed by an assumed volume for each oxide, which the added thickness mostly repeats.", "note": "This is one small glass. Its step scatters from glass to glass by 0.6 to 1.2 V, depending on the layer, so only the mean of many is a prediction. A state's shares are as the DFT code divides it among the atoms, and another division would give other shares.", "zero_of_the_shifts": "The blank only adds HfO₂ to HfO₂, which should shift nothing, yet its vacuum step lies 0.26 ± 0.05 V from that of the stack with no layer, for an unknown cause. So the zero of these shifts is unsure by about that much, and those from the blank were mostly more negative than the measured ones. This layer's mean shift is negative from the blank and positive from the stack with no layer, so the calculation doesn't show which way it moves a threshold.", "threshold_shift_of_all_cells_V": {"mean": -0.08, "standard_error": 0.066, "cells": 127, "mean_from_the_stack_with_no_layer": 0.192}, "r2SCAN": {"vacuum_step_hafnia_less_silica_eV": -0.122, "slab_gap_eV": 3.167, "highest_filled_state_shares": {"O": 0.95, "Si": 0.0, "Hf": 0.04, "Sc": 0.0, "In": 0.0}, "lowest_empty_state_shares": {"O": 0.58, "Si": 0.05, "Hf": 0.05, "Sc": 0.02, "In": 0.31}, "threshold_shift_V": -0.853, "largest_force_left_eV_per_angstrom": 0.208, "dopants": {"In": {"effective_coordination_number": 4.48, "oxygen_bond_angstrom": 2.098, "share_of_its_oxygens_on_Si": 0.31, "share_of_its_oxygens_on_Hf": 0.69}, "Sc": {"effective_coordination_number": 4.5, "oxygen_bond_angstrom": 2.056, "share_of_its_oxygens_on_Si": 0.33, "share_of_its_oxygens_on_Hf": 0.67}}, "Si_O_Si_bridges": 43, "oxygens_on_one_Si": 10, "O_O_bonds": 0}, "structure_from_the_learned_potentials": {"cell_angstrom": [10.5, 10.5, 29.0], "elements": "O O O O O O Si O Si Si Si O O O O O Si Si Si O O O O O O Si Si Si O O O Si O O O O Si O O O O Si O O O O Si Si O O Si Si O O Si O O O O O Si Si Si Si O O O Si O O O Si O O Hf O O Hf O Hf O O O Hf O Hf O O O O Hf O Hf Hf Hf Hf O O O O O O Hf O O O Hf O Hf O O O O Hf O O Hf Hf O O O Hf O O Hf O Hf O O O Hf Hf O O O Hf Hf O O O O Hf O O O Sc O Sc O O O Sc O O Sc O In In O O O In O In", "tags": "10111001101101000101001001100010000101111001000010001111001111100101010121112212222122111221211121121122211112112222121221122112211122122111222111111111111111111111", "positions_angstrom": [[8.011, 2.684, 9.754], [5.072, 6.774, 6.483], [5.981, 4.166, 9.23], [7.523, 4.695, 11.337], [1.113, 8.184, 11.962], [7.881, 7.636, 6.146], [1.552, 8.604, 6.489], [5.684, 8.905, 10.545], [4.656, 5.061, 9.492], [4.148, 9.952, 6.321], [8.05, 0.135, 11.692], [4.134, 6.38, 14.85], [2.979, 3.093, 6.391], [3.679, 2.443, 12.768], [3.766, 5.393, 8.213], [9.77, 1.144, 8.578], [4.413, 2.364, 6.622], [4.213, 9.486, 10.908], [8.202, 1.289, 8.982], [3.77, 4.222, 10.593], [1.189, 4.68, 7.972], [5.832, 3.13, 6.314], [2.685, 0.917, 14.449], [2.469, 7.542, 7.353], [9.342, 5.638, 5.425], [2.181, 7.288, 11.069], [2.364, 2.419, 13.833], [9.357, 4.074, 5.872], [6.7, 7.83, 8.338], [0.802, 9.751, 7.352], [1.353, 6.431, 9.944], [0.252, 5.694, 8.833], [4.373, 0.968, 5.774], [9.897, 6.681, 7.833], [2.63, 5.498, 5.89], [7.774, 7.112, 10.468], [3.447, 0.871, 8.775], [6.792, 10.314, 12.71], [0.572, 9.92, 10.001], [8.645, 1.549, 12.129], [9.388, 6.136, 12.306], [7.42, 2.819, 6.594], [1.883, 1.278, 8.592], [5.206, 6.442, 10.114], [0.444, 3.66, 5.784], [4.423, 2.023, 8.21], [1.805, 4.212, 6.516], [0.62, 0.262, 8.592], [9.144, 9.421, 11.787], [3.784, 10.035, 7.914], [9.432, 7.019, 6.293], [6.34, 7.835, 6.76], [4.059, 9.769, 12.505], [9.61, 5.138, 9.82], [6.347, 7.582, 9.888], [3.186, 6.692, 12.28], [8.34, 2.939, 5.186], [7.462, 1.465, 7.527], [4.866, 4.746, 12.917], [3.889, 0.459, 10.273], [4.468, 3.578, 11.908], [8.662, 5.828, 10.939], [4.467, 6.281, 13.298], [3.541, 6.37, 6.938], [8.438, 3.956, 7.27], [7.689, 0.191, 10.06], [2.795, 9.296, 5.616], [6.871, 3.527, 10.437], [5.598, 9.187, 6.196], [0.866, 0.028, 12.675], [0.24, 7.899, 5.749], [0.244, 9.567, 11.56], [7.722, 3.119, 21.796], [2.573, 8.712, 15.338], [3.149, 6.682, 19.448], [8.372, 4.042, 14.312], [7.721, 10.12, 21.797], [3.883, 1.365, 22.293], [1.429, 1.603, 17.187], [1.218, 6.614, 23.388], [7.765, 1.367, 23.753], [10.25, 6.616, 21.994], [10.249, 3.116, 21.996], [6.214, 0.541, 16.619], [2.512, 4.865, 23.764], [1.218, 3.114, 23.389], [8.509, 8.283, 20.226], [2.61, 9.36, 18.09], [3.626, 4.86, 20.191], [7.765, 4.867, 23.751], [6.472, 3.114, 23.383], [3.922, 8.37, 20.178], [9.135, 4.865, 22.281], [8.169, 3.201, 19.397], [2.216, 3.381, 16.942], [8.417, 8.138, 16.651], [0.072, 1.365, 23.809], [6.289, 7.857, 16.368], [8.859, 1.379, 20.04], [5.326, 1.364, 23.814], [3.986, 3.594, 17.754], [2.594, 3.482, 15.024], [1.218, 10.114, 23.389], [0.071, 4.866, 23.81], [2.472, 6.618, 21.807], [3.135, 6.638, 17.379], [1.56, 7.958, 16.978], [9.12, 4.91, 20.083], [4.645, 3.32, 19.543], [10.248, 10.114, 21.998], [0.59, 9.732, 16.329], [0.973, 4.552, 17.771], [4.996, 10.115, 22.001], [6.472, 6.614, 23.382], [2.512, 1.368, 23.766], [5.325, 8.364, 23.814], [5.125, 6.322, 16.655], [9.135, 1.365, 22.281], [9.011, 9.735, 17.999], [2.47, 3.119, 21.806], [7.723, 6.619, 21.796], [10.056, 5.777, 18.386], [1.152, 6.993, 18.974], [2.513, 8.367, 23.763], [3.884, 8.364, 22.292], [8.852, 4.011, 17.679], [7.97, 10.052, 19.649], [5.325, 4.864, 23.814], [7.764, 8.366, 23.751], [9.303, 1.98, 15.606], [4.163, 10.135, 19.179], [7.64, 3.347, 16.1], [0.071, 8.364, 23.811], [4.996, 3.115, 22.001], [8.313, 7.62, 14.679], [6.472, 10.114, 23.383], [9.136, 8.365, 22.281], [10.257, 7.071, 16.704], [4.311, 0.655, 17.383], [6.163, 9.959, 18.777], [4.996, 6.614, 22.0], [3.883, 4.864, 22.293], [2.47, 10.121, 21.807], [7.73, 9.962, 15.858], [5.15, 10.135, 14.997], [5.254, 0.925, 13.58], [7.208, 1.99, 17.763], [2.615, 0.082, 16.381], [6.399, 4.888, 16.173], [8.184, 6.711, 18.078], [3.12, 8.412, 10.354], [10.015, 0.677, 16.911], [5.95, 7.044, 13.122], [5.821, 2.755, 11.461], [2.324, 9.503, 13.546], [4.126, 1.428, 20.09], [7.044, 6.519, 19.792], [6.573, 8.754, 14.28], [5.243, 6.518, 18.757], [6.435, 4.121, 19.592], [6.259, 1.982, 15.18], [7.875, 5.9, 13.672], [1.03, 2.77, 13.069], [9.623, 2.458, 13.618]]}, "structure_after_r2SCAN": {"cell_angstrom": [10.5, 10.5, 29.0], "elements": "O O O O O O Si O Si Si Si O O O O O Si Si Si O O O O O O Si Si Si O O O Si O O O O Si O O O O Si O O O O Si Si O O Si Si O O Si O O O O O Si Si Si Si O O O Si O O O Si O O Hf O O Hf O Hf O O O Hf O Hf O O O O Hf O Hf Hf Hf Hf O O O O O O Hf O O O Hf O Hf O O O O Hf O O Hf Hf O O O Hf O O Hf O Hf O O O Hf Hf O O O Hf Hf O O O O Hf O O O Sc O Sc O O O Sc O O Sc O In In O O O In O In", "tags": "10111001101101000101001001100010000101111001000010001111001111100101010121112212222122111221211121121122211112112222121221122112211122122111222111111111111111111111", "positions_angstrom": [[7.953, 2.679, 9.744], [5.072, 6.774, 6.483], [5.925, 4.126, 9.228], [7.483, 4.678, 11.305], [1.013, 8.166, 11.884], [7.881, 7.636, 6.146], [1.552, 8.604, 6.489], [5.653, 8.898, 10.506], [4.635, 5.058, 9.5], [4.148, 9.952, 6.321], [7.965, 0.174, 11.685], [3.938, 6.632, 14.743], [2.979, 3.093, 6.391], [3.491, 2.479, 12.714], [3.766, 5.393, 8.213], [9.77, 1.144, 8.578], [4.413, 2.364, 6.622], [4.178, 9.466, 10.864], [8.202, 1.289, 8.982], [3.709, 4.257, 10.586], [1.189, 4.68, 7.972], [5.832, 3.13, 6.314], [2.471, 0.943, 14.388], [2.469, 7.542, 7.353], [9.342, 5.638, 5.425], [2.119, 7.322, 11.006], [2.134, 2.433, 13.748], [9.357, 4.074, 5.872], [6.7, 7.83, 8.338], [0.802, 9.751, 7.352], [1.331, 6.446, 9.883], [0.252, 5.694, 8.833], [4.373, 0.968, 5.774], [9.897, 6.681, 7.833], [2.63, 5.498, 5.89], [7.769, 7.1, 10.481], [3.447, 0.871, 8.775], [6.671, 10.381, 12.652], [0.513, 9.867, 9.944], [8.538, 1.601, 12.089], [9.347, 6.071, 12.324], [7.42, 2.819, 6.594], [1.883, 1.278, 8.592], [5.212, 6.43, 10.104], [0.444, 3.66, 5.784], [4.423, 2.023, 8.21], [1.805, 4.212, 6.516], [0.62, 0.262, 8.592], [9.075, 9.465, 11.787], [3.784, 10.035, 7.914], [9.432, 7.019, 6.293], [6.34, 7.835, 6.76], [3.988, 9.714, 12.45], [9.61, 5.128, 9.815], [6.344, 7.573, 9.888], [3.103, 6.696, 12.175], [8.34, 2.939, 5.186], [7.462, 1.465, 7.527], [4.696, 4.769, 12.971], [3.897, 0.464, 10.264], [4.351, 3.614, 11.928], [8.644, 5.791, 10.934], [4.344, 6.342, 13.236], [3.541, 6.37, 6.938], [8.438, 3.956, 7.27], [7.66, 0.186, 10.032], [2.795, 9.296, 5.616], [6.804, 3.498, 10.45], [5.598, 9.187, 6.196], [0.855, 0.036, 12.548], [0.24, 7.899, 5.749], [0.167, 9.562, 11.503], [7.006, 3.202, 21.784], [2.021, 8.804, 15.286], [2.708, 6.739, 19.332], [7.954, 4.156, 14.253], [7.005, 10.204, 21.784], [3.167, 1.449, 22.281], [0.746, 1.52, 16.882], [0.502, 6.698, 23.376], [7.049, 1.451, 23.741], [9.534, 6.7, 21.982], [9.533, 3.2, 21.984], [5.778, 0.457, 16.586], [1.796, 4.948, 23.752], [0.502, 3.198, 23.377], [7.887, 8.39, 20.214], [1.966, 9.401, 17.998], [3.032, 4.967, 20.158], [7.049, 4.95, 23.739], [5.756, 3.197, 23.371], [3.327, 8.455, 20.117], [8.419, 4.949, 22.268], [7.57, 3.221, 19.33], [1.63, 3.28, 16.775], [8.279, 8.261, 16.575], [-0.644, 1.448, 23.797], [6.062, 8.012, 16.314], [8.214, 1.459, 20.079], [4.61, 1.447, 23.802], [3.245, 3.351, 17.811], [2.277, 3.521, 14.932], [0.502, 10.197, 23.377], [-0.645, 4.949, 23.798], [1.756, 6.702, 21.795], [2.8, 6.742, 17.268], [1.075, 7.874, 16.881], [8.376, 5.017, 20.018], [3.883, 3.284, 19.612], [9.532, 10.198, 21.985], [-0.281, 9.423, 16.323], [0.459, 4.484, 17.629], [4.28, 10.198, 21.989], [5.756, 6.697, 23.37], [1.797, 1.452, 23.753], [4.609, 8.447, 23.802], [4.84, 6.497, 16.602], [8.419, 1.449, 22.269], [8.387, 9.826, 18.04], [1.754, 3.203, 21.794], [7.007, 6.702, 21.784], [9.562, 5.716, 18.282], [0.71, 6.935, 18.827], [1.797, 8.45, 23.75], [3.168, 8.448, 22.279], [8.314, 4.061, 17.627], [7.344, 10.17, 19.645], [4.609, 4.948, 23.802], [7.048, 8.45, 23.738], [8.857, 2.135, 15.444], [3.536, 10.175, 19.08], [7.175, 3.369, 16.014], [-0.645, 8.447, 23.799], [4.28, 3.198, 21.989], [8.117, 7.765, 14.58], [5.756, 10.197, 23.371], [8.42, 8.448, 22.268], [9.872, 6.833, 16.549], [3.781, 0.561, 17.203], [5.559, 10.084, 18.739], [4.281, 6.697, 21.987], [3.167, 4.948, 22.28], [1.754, 10.204, 21.794], [7.49, 10.132, 15.747], [4.88, 10.098, 14.872], [5.057, 0.965, 13.526], [6.954, 1.869, 17.575], [2.035, 0.079, 16.318], [5.936, 4.939, 16.166], [7.861, 6.87, 17.995], [3.066, 8.43, 10.276], [9.243, 0.633, 16.678], [5.825, 7.074, 13.016], [5.722, 2.795, 11.501], [2.243, 9.529, 13.485], [3.362, 1.392, 20.064], [6.684, 6.677, 19.699], [6.371, 8.82, 14.195], [4.868, 6.584, 18.718], [5.726, 3.751, 19.345], [5.804, 1.983, 15.156], [7.739, 6.042, 13.612], [0.797, 2.754, 12.954], [9.357, 2.722, 13.541]]}, "run_times": ["melt and quench of 2 cells with the learned potential PET-MAD, 64 runs (164 atoms): 2,557 to 7,213 s each on 4 vCPUs (AMD EPYC, Intel Xeon).", "r²SCAN relaxation, 128 runs (164 atoms): 101 to 719 s each on 16 vCPUs (AMD EPYC, Intel Xeon).", "HSE06 single point, 4 runs (164 atoms): 594 to 761 s each on 16 vCPUs (AMD EPYC, Intel Xeon)."]}